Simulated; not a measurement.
{"formula": "Mg2RhGa3", "space_group": "P6_3/mmc", "property": "Bader charges", "method": {"name": "r²SCAN, with Bader's analysis of the density", "program": "our DFT code", "known_error": "In our tests on over 100 crystals, our DFT code's and VASP's mean charges of an element differed by 0.01 e in the median, and by about 0.3 e at most, in perchlorates, where our DFT code's match a calculation with all the electrons."}, "notes": ["A Bader charge is not an oxidation state: in a salt it's usually smaller, and in an alloy it also counts how the atoms share the space.", "Our own script averages the atoms' charges, and gives any maximum of the density on a bond between two like atoms of a non-metal or metalloid to those atoms.", "Electrons between the atoms, as in an electride, count as an atom's unless the density has a maximum there."], "structure": {"cell": {"a": 5.177, "c": 8.467}, "sites": [["Mg", "4f", "1/3", "2/3", 0.0536], ["Rh", "2a", 0, 0, 0], ["Ga", "6h", 0.8331, 0.6662, 0.25]], "relaxed_in": "r²SCAN", "starting_structure": "a calculated one from the Alexandria database"}, "values": {"mean_charges_e": {"Mg": 1.6, "Rh": -1.71, "Ga": -0.49}, "mean_basin_volumes_Å3": {"Mg": 6.4, "Rh": 26.0, "Ga": 19.8}}, "ground_state": {"method": "r²SCAN", "program": "our DFT code", "energy_above_hull_meV_per_atom": 8, "magnetic_order": "none"}, "run_times": {"this_property": ["Our DFT code, r²SCAN single point with Bader charges (12 atoms, 600 k-points): 31 s on 4 vCPUs (AMD EPYC)."]}}